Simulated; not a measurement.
{"formula": "H2TeO4", "space_group": "Pc", "property": "electric field gradients and quadrupole couplings", "method": {"name": "r²SCAN+rVV10", "program": "dft", "known_error": "In our tests on 74 crystals, 83 quadrupole couplings of various elements lay typically 10% from the measured ones, and within 25% four times in five, though small ones can be far off."}, "notes": ["The gradients are for atoms at rest. Vzz is the tensor's principal value of largest size. A coupling is the size of eQVzz/h, for the isotope's tabulated quadrupole moment Q (Stone, IAEA, INDC(NDS)-0833, 2021). A site's number counts its element's sites in the structure's order.", "Spin–orbit coupling is left out, which can move the gradients at and beside Te. In our tests it moved some heavy elements' by next to nothing, and Bi's in Bi₂Se₃ by over half.", "Our tests had no ²H. Where water or a CH₃, NH₃ or NH₄ group turns, a measured coupling is an average, and can be far smaller.", "The remaining notes are on the crystal's structure and ground state.", "The gap in r²SCAN+rVV10 is typically 20 to 30% too narrow, by our tests."], "caution": "Some of these results are doubtful; see the notes after them.", "values": {"sites": {"H1": {"Vzz_1e21_V_per_m2": 3.59, "asymmetry": 0.12, "isotope": "2H", "quadrupole_coupling_size_MHz": 0.248, "highest_NQR_line_MHz": 0.193}, "H2": {"Vzz_1e21_V_per_m2": 3.5, "asymmetry": 0.12, "isotope": "2H", "quadrupole_coupling_size_MHz": 0.242, "highest_NQR_line_MHz": 0.189}, "Te": {"Vzz_1e21_V_per_m2": -10.7, "asymmetry": 0.21}, "O1": {"Vzz_1e21_V_per_m2": -14.2, "asymmetry": 0.8, "Vzz_axis": "at 88° to the line to its nearest atom, an H", "isotope": "17O", "quadrupole_coupling_size_MHz": 8.79, "highest_NQR_line_MHz": 2.4}, "O2": {"Vzz_1e21_V_per_m2": 15.0, "asymmetry": 0.55, "Vzz_axis": "at 23° to its shortest bond (to Te)", "isotope": "17O", "quadrupole_coupling_size_MHz": 9.29, "highest_NQR_line_MHz": 2.65}, "O3": {"Vzz_1e21_V_per_m2": 15.2, "asymmetry": 0.56, "Vzz_axis": "at 21° to its shortest bond (to Te)", "isotope": "17O", "quadrupole_coupling_size_MHz": 9.39, "highest_NQR_line_MHz": 2.67}, "O4": {"Vzz_1e21_V_per_m2": -14.3, "asymmetry": 0.78, "Vzz_axis": "at 88° to the line to its nearest atom, an H", "isotope": "17O", "quadrupole_coupling_size_MHz": 8.85, "highest_NQR_line_MHz": 2.43}}}, "structure": {"cell": {"a": 5.722, "b": 4.855, "c": 5.223, "beta": 113.4}, "sites": [["H", "2a", 0, 0.0132, 0], ["H", "2a", 0.2137, 0.449, 0.7239], ["Te", "2a", 0.6054, 0.2494, 0.7185], ["O", "2a", 0.2646, 0.3891, 0.5739], ["O", "2a", 0.4922, 0.0645, 0.365], ["O", "2a", 0.7199, 0.4402, 0.0679], ["O", "2a", 0.9429, 0.1101, 0.8208]], "relaxed_in": "r²SCAN+rVV10", "starting_structure": "a calculated one from the Materials Project"}, "ground_state": {"method": "r²SCAN+rVV10", "program": "dft", "energy_above_hull_meV_per_atom": 7, "magnetic_order": "none"}, "notes_on_the_results": {"notes": ["By Löwdin's projections, O2's p orbital along the axis of Vzz holds 1.44 electrons, and the two across it 1.82 each on average; O3's p orbital along the axis of Vzz holds 1.44 electrons, and the two across it 1.82 each on average; O4's p orbital along the axis of Vzz holds 1.91 electrons, and the two across it 1.56 each on average. These counts move charge from anions to cations, so they compare only between sites with like neighbours, and to about 0.03 electron. In our tests such counts followed large changes of a gradient, but not always those of about 10%.", "Where the asymmetry is near 1, Vzz's sign and axis say little.", "The remaining notes are on the crystal's structure and ground state.", "The crystal lies 7 meV per atom above another structure of this formula, one from the Materials Project in space group P2_1/c."]}, "run_times": {"this_property": ["r²SCAN+rVV10 single point with electric field gradients (14 atoms, 294 k-points): 10 s on 16 vCPUs (Intel Xeon).", "r²SCAN+rVV10 single point (14 atoms, 294 k-points): 8 s on 16 vCPUs (AMD EPYC).", "Together these used 4.8 vCPU-minutes."]}}